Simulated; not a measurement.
{"film": "amorphous Al₃O₃N", "guest": "Ca", "charge": "+2", "method": "Plane-wave PAW DFT in our DFT code, at Γ, in fixed periodic cells with one added atom of the guest. Many starts were proposed by a learned potential, and r²SCAN found every structure here, with a cutoff of 330 eV, coarse grids and a held total spin. Energies are single points at those structures, with a free spin and the program's search for lower electronic states, in r²SCAN, r²SCAN+rVV10 and PBEsol at 570 eV, and in HSE06 and DD-PBE0 at 510 eV. (The cutoffs are smooth, and the program's warnings quote their upper ends, 10% higher.) Another method may prefer another site, spin or path than r²SCAN's. DD-PBE0 is PBE0 with 1/ε∞ of exact exchange, here 0.31. A full shell with a wide gap was tested for a magnetic state only in r²SCAN. There is no spin–orbit coupling, and no thermal or zero-point term. A cell's highest filled and lowest empty Kohn–Sham levels are given where they lie at the guest, shifted for its images, which can put them outside the gap.", "cells": "The film is modelled by 6 periodic cells, with no surface, which were chosen from 12 for a low energy and a wide gap. First the learned potential PET-MAD-S 1.6 quenched them from the melt at a median rate of about 60 K/ps, with springs to keep hot anions from pairing. r²SCAN, in an earlier build of our DFT code, then aged each by keeping whichever of over 100 local disturbances lowered it, and r²SCAN+rVV10 relaxed it to zero stress. This record uses 2 of them.", "check_against_measurements": "This film and charge haven't been checked. In the method's main check, which it missed, singly charged ions' barriers in SiO₂ and As₂Se₃ were about a quarter too low. Six looser comparisons were from 56% too low to 31% too high, and four disputed or doubtful measurements were missed by factors of 2 to 9.", "known_errors": "Cells' barriers scatter by a median 21% of their mean. A missed chain leaves a barrier too high, and a missed site too low. Searched twice as hard from another seed, 11 barriers under 2.8 eV moved by a mean of 7% (37% at worst). Higher ones are usually too high: 11 moved by a mean of 12% (39% at worst), mostly downwards. The RPA, at r²SCAN's structures, differed from 113 full shells' barriers by a mean of 4%, and VASP's r²SCAN from 14 barriers by 1%. In cells four times as large, 9 barriers at charge +1 moved by a mean of 1.4%, and 3 other saddles weren't found again. Real films have rarer and deeper traps, and other defects, than a few small cells do.", "film_alone": {"atoms_in_a_cell": {"Al": 48, "N": 16, "O": 48}, "density_g_per_cm3": 3.19, "r²SCAN_permittivity_at_Γ_as_a_median_of_three_cells": {"static": 8.93, "optical": 3.19}, "gap_at_Γ_eV": {"r²SCAN": 3.8, "r²SCAN+rVV10": 3.74, "PBEsol": 3.14, "HSE06": 4.7, "DD-PBE0": 5.99}}, "definitions": "A cell's barrier is the highest top on the lowest chain of hops found that takes the guest from its lowest site to a site at least 10 Å away, and counts from the lowest site. The search, in r²SCAN, pulled the guest from the low sites in many directions, ran elastic bands between some of them, converged the saddles that mattered, and relaxed to both sides of each. The other methods were run only at the first site and r²SCAN's one or two highest tops, so they can miss their own highest. It's that atom's own barrier, with no field and no other defect. The charge is the whole cell's, and the barrier has no correction for its images. The film's strain energy is that of its atoms as they stand, with the guest taken away, over the untouched film. Its lasting change compares the last site with the first, each emptied and relaxed. Two of the film's atoms count as bonded up to 0.33 Å over their covalent radii's sum, unless both are Si, Ge, B or P and they share two or more N, O or C neighbours. A bond is listed as broken or made only if their distance also changes by over 0.5 Å, and a metal's contacts with metals, Si or Ge aren't listed.", "this_charge's_mean_energy_over_the_stablest_at_mid-gap_eV": {"r²SCAN": 0.0, "HSE06": 0.0}, "methods_spread_percent_of_r²SCAN's": 8, "methods_agree_on_the_cells'_order": true, "by_cell": {"cell 1": {"search": "11 paths that a learned potential proposed, 462 pulls and 34 bands met 104 sites and 48 converged saddles, in 13,591 force calls, of which the last 4,717 gained little or nothing.", "r²SCAN": {"lowest_site": {"film's_bonds_changed": {"broken": {"Al–O": 4, "Al–N": 1}, "made": {"Al–O": 5, "Al–N": 1}}, "neighbours_Å": "O 2.26, O 2.30, O 2.33, O 2.37, O 2.40, O 2.51, O 2.52, O 2.69, O 2.98", "guest's_Bader_charge_e": 1.56, "cell's_moment_μB": 0, "film's_strain_energy_eV": 1.57, "atoms_within_3.6_Å_of_the_guest_xyz": "O -1.77 -1.32 -0.47; O 2.19 0.70 0.01; O 0.08 1.76 1.53; O 0.52 1.98 -1.20; O 1.46 -1.90 0.11; O -1.03 -0.65 2.19; O -2.25 1.10 0.31; O 1.33 -0.62 -2.25; Al 1.54 2.26 0.44; Al -2.52 -0.82 1.19; Al 1.84 1.04 -2.06; Al -2.05 -0.52 -2.07; O -0.98 0.60 -2.74; Al 2.87 -0.80 0.58; Al 1.35 -2.27 -1.68; Al -0.15 0.65 3.06; Al -1.75 2.38 1.43; Al -0.84 2.31 -2.31; Al -1.37 -3.11 -0.26; O 1.65 0.36 2.97; O -0.25 -3.00 -1.75"}, "highest_top": {"distance_from_the_lowest_site_Å": 10.7, "film's_bonds_changed_since_then": {"broken": {"Al–O": 3, "Al–N": 1}, "made": {"Al–O": 5, "Al–N": 1}}, "neighbours_Å": "O 2.17, O 2.18, O 2.37, O 2.44, O 2.47, Al 2.56, Al 2.60, N 2.72, Al 2.74, N 2.83, Al 2.93", "guest's_Bader_charge_e": 1.47, "cell's_moment_μB": 0, "film's_strain_energy_eV": 3.06, "atoms_within_3.6_Å_of_the_guest_xyz": "O 1.97 -0.64 -0.63; O -1.60 -0.18 1.47; O 1.52 1.34 1.23; O -0.04 -0.18 -2.43; O -1.70 -1.48 -1.02; Al -2.55 -0.23 -0.04; Al 2.33 -0.18 1.14; N -2.13 1.39 -0.97; Al 1.51 0.78 -2.14; N 1.32 -1.42 2.06; Al -0.83 2.76 -0.55; Al -1.37 1.47 2.16; N -0.65 2.80 1.24; N 0.69 2.49 -1.80; Al -1.62 0.70 -2.61; Al -0.28 -2.04 -2.43; Al -0.20 -0.90 3.13"}, "hops": [{"top_eV": 1.14, "neighbours_at_the_top_Å": "O 2.21, O 2.26, O 2.35, O 2.36, O 2.43, O 2.45, O 2.59, O 2.77", "next_site_eV": 0.47, "neighbours_there_Å": "O 2.28, O 2.31, O 2.34, O 2.34, O 2.47, O 2.54, O 2.58, O 2.69, O 2.91", "guest_moves_Å": 0.1, "film's_largest_move_Å": 1.9, "lesser_sites_passed": 2}, {"top_eV": 3.03, "neighbours_at_the_top_Å": "O 2.14, O 2.17, O 2.26, O 2.36, O 2.70, O 2.85, Al 3.46", "next_site_eV": 2.23, "neighbours_there_Å": "O 2.22, O 2.24, O 2.26, O 2.37, O 2.41, O 2.59, N 2.68", "guest_moves_Å": 2.7, "film's_largest_move_Å": 1.3}, {"top_eV": 2.98, "neighbours_at_the_top_Å": "O 2.03, O 2.24, O 2.27, N 2.47, O 2.52, Al 2.59", "next_site_eV": 1.35, "neighbours_there_Å": "O 2.27, O 2.30, O 2.39, O 2.40, O 2.55, N 2.58, O 2.81", "guest_moves_Å": 4.1, "film's_largest_move_Å": 1.4, "lesser_sites_passed": 3}, {"top_eV": 2.02, "neighbours_at_the_top_Å": "O 2.13, N 2.36, O 2.40, O 2.43, O 2.50, O 2.62, Al 2.75, O 2.92", "next_site_eV": 1.46, "neighbours_there_Å": "O 2.13, O 2.18, O 2.19, O 2.43, O 2.47, O 2.88", "guest_moves_Å": 2.9, "film's_largest_move_Å": 2.4, "lesser_sites_passed": 4}, {"top_eV": 3.0, "neighbours_at_the_top_Å": "O 2.10, O 2.16, O 2.34, N 2.62, Al 2.66, O 2.73", "next_site_eV": 1.19, "neighbours_there_Å": "O 2.24, O 2.26, O 2.27, O 2.32, O 2.37, N 2.56, O 2.71, O 2.82", "guest_moves_Å": 2.9, "film's_largest_move_Å": 2.5, "lesser_sites_passed": 1}, {"neighbours_at_the_top_Å": "O 2.17, O 2.18, O 2.37, O 2.44, O 2.47, Al 2.56, Al 2.60, N 2.72, Al 2.74, N 2.83, Al 2.93", "next_site_eV": 2.61, "neighbours_there_Å": "O 2.14, O 2.44, N 2.50, N 2.52, O 2.55, Al 2.66, O 2.69, O 2.70", "guest_moves_Å": 2.5, "film's_largest_move_Å": 1.3, "lesser_sites_passed": 3}], "film's_bonds_changed_at_the_end": {"broken": {"Al–O": 6, "Al–N": 2}, "made": {"Al–O": 7, "Al–N": 1}}, "lasting_change_in_the_film_eV": 0.59}}, "cell 2": {"search": "14 paths that a learned potential proposed, 235 pulls and 10 bands met 109 sites and 47 converged saddles, in 9,886 force calls, of which the last 4,940 gained little or nothing.", "r²SCAN": {"lowest_site": {"film's_bonds_changed": {"broken": {"Al–O": 4}, "made": {"Al–O": 4}}, "neighbours_Å": "O 2.25, O 2.29, O 2.29, O 2.34, N 2.41, O 2.71", "guest's_Bader_charge_e": 1.56, "cell's_moment_μB": 0, "film's_strain_energy_eV": 3.14, "atoms_within_3.6_Å_of_the_guest_xyz": "O 1.47 -0.27 1.69; O 1.22 1.16 -1.55; O -2.00 -0.14 1.10; O -0.75 2.21 0.06; N 0.06 -2.38 0.34; O -1.89 -0.84 -1.75; Al -0.08 2.26 -1.61; Al -1.58 -1.90 1.44; Al 1.09 -1.98 1.87; Al 1.34 -2.46 -1.11; O 2.64 -1.15 -1.05; Al 1.34 1.20 2.60; Al -3.20 -0.50 -0.30; O -0.52 -1.53 2.87; O 0.46 -2.08 -2.63; Al 2.71 0.38 -2.00; O -1.20 1.73 -2.79"}, "highest_top": {"distance_from_the_lowest_site_Å": 10.0, "film's_bonds_changed_since_then": {"broken": {"Al–O": 4}, "made": {"Al–O": 2}}, "neighbours_Å": "O 2.11, O 2.14, O 2.20, O 2.29, O 2.66, N 2.79, N 2.92", "guest's_Bader_charge_e": 1.5, "cell's_moment_μB": 0, "film's_strain_energy_eV": 3.18, "atoms_within_3.6_Å_of_the_guest_xyz": "O -0.48 -1.98 -0.57; O 1.40 1.57 0.38; O -1.14 1.87 -0.16; O -2.07 -0.09 0.98; O 1.18 1.36 -1.95; Al -2.17 -1.52 -0.17; Al -1.21 1.66 1.72; N 0.12 0.63 2.71; Al 1.23 -2.23 -1.15; Al 2.51 0.95 -0.88; Al 0.15 2.62 -1.18; N 2.67 -0.97 -0.71; Al 1.77 1.25 2.07; O -2.72 -0.94 -1.75"}, "hops": [{"top_eV": 1.76, "neighbours_at_the_top_Å": "O 2.24, O 2.25, O 2.28, O 2.30, O 2.51, O 2.66, Al 2.67, N 2.73, N 2.97", "next_site_eV": 1.59, "neighbours_there_Å": "O 2.22, O 2.27, O 2.32, O 2.40, O 2.48, O 2.55, Al 2.60, N 2.61, Al 2.66", "guest_moves_Å": 1.4, "film's_largest_move_Å": 1.3}, {"top_eV": 1.75, "neighbours_at_the_top_Å": "O 2.17, O 2.19, O 2.38, N 2.47, O 2.93, O 2.94", "next_site_eV": 1.22, "neighbours_there_Å": "O 2.15, O 2.21, O 2.38, O 2.40, N 2.55, O 2.75, O 2.87, N 2.88", "guest_moves_Å": 1.7, "film's_largest_move_Å": 0.5}, {"top_eV": 1.73, "neighbours_at_the_top_Å": "O 2.15, O 2.18, O 2.49, O 2.73, O 2.80, O 2.81, N 2.87, N 2.93", "next_site_eV": 0.67, "neighbours_there_Å": "O 2.27, O 2.27, O 2.34, O 2.42, N 2.53, O 2.62, Al 2.85", "guest_moves_Å": 2.3, "film's_largest_move_Å": 1.3, "lesser_sites_passed": 1}, {"top_eV": 2.9, "neighbours_at_the_top_Å": "O 2.16, O 2.31, O 2.33, O 2.50, N 2.88, O 3.01, Al 3.15", "next_site_eV": 2.09, "neighbours_there_Å": "O 2.24, O 2.25, O 2.35, O 2.48, O 2.57, O 2.59, N 2.66", "guest_moves_Å": 4.4, "film's_largest_move_Å": 1.8, "lesser_sites_passed": 1}, {"top_eV": 2.26, "neighbours_at_the_top_Å": "O 2.17, O 2.21, O 2.33, O 2.47, O 2.47, N 2.53, Al 2.67, O 2.75", "next_site_eV": 0.08, "neighbours_there_Å": "O 2.20, O 2.26, N 2.37, O 2.45, O 2.52, O 2.82, N 2.84", "guest_moves_Å": 3.3, "film's_largest_move_Å": 1.8, "lesser_sites_passed": 1}, {"top_eV": 3.01, "neighbours_at_the_top_Å": "O 2.11, O 2.14, O 2.20, O 2.29, O 2.66, N 2.79, N 2.92", "next_site_eV": 1.22, "neighbours_there_Å": "O 2.15, O 2.21, O 2.38, O 2.40, N 2.55, O 2.75, O 2.87, N 2.88", "guest_moves_Å": 3.8, "film's_largest_move_Å": 0.5, "lesser_sites_passed": 1}], "film's_bonds_changed_at_the_end": {"broken": {"Al–O": 4}, "made": {"Al–O": 1}}, "lasting_change_in_the_film_eV": -0.79}}}, "run_times": ["further relaxations at one charge, in r²SCAN at the searches' cutoff, in our DFT code, 2 runs (113 atoms): 719 to 750 s each on 8 vCPUs (AMD EPYC).", "a stretch of the search for hops, in r²SCAN at the searches' cutoff, in our DFT code, 5 runs (113 atoms): 279 to 7,274 s each on 16 vCPUs (AMD EPYC, Intel Xeon).", "searches for saddles and their ends with a learned potential, and not DFT, 4 runs (113 atoms): 288 to 611 s each on one shared H100.", "saddles from proposed paths, in r²SCAN at the searches' cutoff, in our DFT code, 2 runs (113 atoms): 3,806 to 4,837 s each on 8 vCPUs (AMD EPYC, Intel Xeon).", "single points in r²SCAN, with the search for lower states, in our DFT code, 8 runs (112 to 113 atoms): 37 to 320 s each on 8 vCPUs (AMD EPYC, AMD EPYC 9755, Intel Xeon).", "single points in r²SCAN, then r²SCAN+rVV10, then PBEsol, with the search for lower states, in our DFT code, 6 runs (113 atoms): 55 to 158 s each on 8 vCPUs (AMD EPYC, Intel Xeon).", "single points in HSE06, then DD-PBE0, with the search for lower states, in our DFT code, 6 runs (113 atoms): 14 to 18 s each on one H100.", "relaxations of the film with the guest taken out, in r²SCAN at the searches' cutoff, in our DFT code, 2 runs (112 atoms): 156 to 380 s each on 4 vCPUs (AMD EPYC 9755, Intel Xeon)."]}